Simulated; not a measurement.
{"formula": "Sb2S3", "space_group": "P-1", "property": "surface energy and band edges", "of": {"face": "(0 0 1)", "termination": "S, with S at 0.09 Å and Sb at 0.41 Å beneath it as cut"}, "method": {"name": "r²SCAN+rVV10 on a slab, with HSE06 for the band edges that are marked so", "program": "dft", "known_error": "In our tests on ten faces, ionisation energies were on average 0.4 eV off in HSE06 and 0.8 in r²SCAN, and up to 1.1 and 1.7 too low (MgO), and seven faces' affinities 0.3 and 0.4 eV off on average, and up to 0.9 and 1.2; the surface energy is untested."}, "notes": ["Layers, chains or molecules can stay where the learned potential left them, with forces under the limit, so the outer atoms' moves are unsure.", "The cut breaks no bond between nearest neighbours.", "The slab is bare and stoichiometric. A learned potential (PET-OMat) chose its cut and starting positions, from which r²SCAN+rVV10 relaxed it, with its middle held. A reconstruction may have been missed.", "The values leave out spin–orbit coupling.", "The remaining notes are on the crystal's structure and ground state.", "The gap in r²SCAN+rVV10 is typically 20 to 30% too narrow, by our tests."], "caution": "The crystal's structure or ground state is in some doubt; see the notes after the results.", "values": {"surface_energy_J_per_m2": 0.16, "cleavage_energy_meV_per_A2": 19.6, "ionisation_energy_eV": 5.6, "electron_affinity_eV": 3.65, "ionisation_energy_hse06_eV": 5.89, "electron_affinity_hse06_eV": 3.45, "gap_at_face_eV": 1.95, "tensile_surface_stress_averaged_over_directions_N_per_m": -0.1, "outer_atoms_move_out_from_slab_middle_A": {"S": -0.05}}, "structure": {"cell": {"a": 6.211, "b": 8.804, "c": 10.501, "alpha": 100.19, "beta": 97.85, "gamma": 89.09}, "sites": [["Sb", "2i", 0.0624, 0.1378, 0.1507], ["Sb", "2i", 0.1632, 0.8184, 0.3454], ["Sb", "2i", 0.42, 0.6965, 0.6632], ["Sb", "2i", 0.3882, 0.3664, 0.8343], ["S", "2i", 0.0593, 0.0904, 0.3766], ["S", "2i", 0.0383, 0.27, 0.8752], ["S", "2i", 0.2321, 0.394, 0.2366], ["S", "2i", 0.2777, 0.4308, 0.6141], ["S", "2i", 0.3106, 0.7678, 0.8841], ["S", "2i", 0.4879, 0.892, 0.2608]], "relaxed_in": "r²SCAN+rVV10", "starting_structure": "a guess, made by putting other elements into another crystal's structure, and relaxing or resizing it with learned potentials", "slab": {"atoms": 40, "thickness_A": 20.5, "surface_cell": {"a": 6.21, "b": 8.8, "gamma": 89.1}}}, "ground_state": {"method": "r²SCAN+rVV10", "program": "dft", "energy_above_hull_meV_per_atom": 39, "magnetic_order": "none"}, "notes_on_the_results": {"notes": ["Another cut of this face gives 0.16 J/m².", "The remaining notes are on the crystal's structure and ground state.", "The crystal lies 39 meV per atom above another structure of this formula, one from the Materials Project in space group Pnma, whose strongest bonds, judged by their lengths, form chains."]}, "run_times": {"this_property": ["The learned potential PET-OMat, first guess at the structure, which DFT may not use (20 atoms): 14 s on 4 vCPUs (AMD EPYC).", "The learned potential PET-OMat, screening and relaxations of candidate slabs, 3 runs (at most 128 atoms): from 92 s (1 face) to 11 min (16 faces) on 16 vCPUs (AMD EPYC), summing to 15 min.", "r²SCAN+rVV10 relaxation in a fixed cell, 8 runs (6 k-points, cell with vacuum): from 13 s (20 atoms, 4 steps) to 88 s (60 atoms, 9 steps) on 16 vCPUs (AMD EPYC), summing to 4.5 min.", "r²SCAN+rVV10 single point, 12 runs: from 6 s (20 atoms, 24 k-points) to 29 s (60 atoms, 8 k-points, cell with vacuum) on 16 vCPUs (AMD EPYC), summing to 3.1 min.", "r²SCAN+rVV10 single point, 2 runs (20 atoms, 4 k-points, cell with vacuum): 12 to 13 s each on 4 vCPUs (AMD EPYC).", "r²SCAN+rVV10 single point with band energies, 5 runs: from 8 s (20 atoms, 24 k-points, bands at 1 k-point) to 73 s (60 atoms, 8 k-points, bands at 17 k-points, cell with vacuum) on 16 vCPUs (AMD EPYC), summing to 3.8 min.", "r²SCAN+rVV10 single point with band energies (20 atoms, 12 k-points, bands at 1 k-point): 11 s on 4 vCPUs (AMD EPYC).", "HSE06 single point with band energies (20 atoms, 24 k-points, bands at 4 k-points): 29 s on 32 vCPUs (AMD EPYC).", "HSE06 single point, 3 runs (4 k-points, cell with vacuum): from 14 s (20 atoms) to 69 s (40 atoms) on 16 vCPUs (AMD EPYC), summing to 1.7 min.", "Together these used 7.7 vCPU-hours.", "These runs were for 4 cuts of its faces together."]}}